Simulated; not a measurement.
{"formula": "YNiZn3", "space_group": "P2_1/m", "property": "electric field gradients and quadrupole couplings", "method": {"name": "r²SCAN", "program": "our DFT code", "known_error": "In our tests on 74 crystals, 83 quadrupole couplings of various elements lay typically 10% from the measured ones, and within 25% four times in five, though small ones can be far off."}, "notes": ["The gradients are for atoms at rest. Vzz is the tensor's principal value of largest size. A coupling is the size of eQVzz/h, for the isotope's tabulated quadrupole moment Q (Stone, IAEA, INDC(NDS)-0833, 2021). A site's number counts its element's sites in the structure's order.", "The gradient at Ni is less sure than the known error says. In our repeats of gradients over 0.3 × 10²¹ V/m² that passed our other checks, our DFT code's and VASP's sizes differed by over a quarter at 17 of 48 sites of Ni and 12 of 44 of Ir, against 4% of all others."], "caution": "Some of these results are doubtful; see the notes after them.", "values": {"sites": {"Y": {"Vzz_1e21_V_per_m2": -6.52, "asymmetry": 0.81}, "Ni": {"Vzz_1e21_V_per_m2": 1.27, "asymmetry": 0.78, "isotope": "61Ni", "quadrupole_coupling_size_MHz": 4.96, "highest_NQR_line_MHz": 2.72}, "Zn1": {"Vzz_1e21_V_per_m2": -4.26, "asymmetry": 0.45, "Vzz_axis": "towards a neighbouring Ni", "isotope": "67Zn", "quadrupole_coupling_size_MHz": 12.6, "highest_NQR_line_MHz": 3.64}, "Zn2": {"Vzz_1e21_V_per_m2": -3.62, "asymmetry": 0.7, "Vzz_axis": "at 48° to its shortest bond (to Ni)", "isotope": "67Zn", "quadrupole_coupling_size_MHz": 10.7, "highest_NQR_line_MHz": 2.97}, "Zn3": {"Vzz_1e21_V_per_m2": -4.47, "asymmetry": 0.47, "Vzz_axis": "towards a neighbouring Zn", "isotope": "67Zn", "quadrupole_coupling_size_MHz": 13.2, "highest_NQR_line_MHz": 3.8}}}, "structure": {"cell": {"a": 6.284, "b": 4.079, "c": 6.689, "beta": 103.03}, "sites": [["Y", "2e", 0.2043, 0.25, 0.1885], ["Ni", "2e", 0.4698, 0.25, 0.7428], ["Zn", "2e", 0.0836, 0.25, 0.6489], ["Zn", "2e", 0.6698, 0.25, 0.4707], ["Zn", "2e", 0.6665, 0.25, 0.0971]], "relaxed_in": "r²SCAN", "starting_structure": "a calculated one from the Alexandria database"}, "ground_state": {"method": "r²SCAN", "program": "our DFT code", "energy_above_hull_meV_per_atom": 87, "magnetic_order": "none"}, "notes_on_the_results": {"notes": ["At Y and Ni, a coarser mesh of k-points may change the gradient by up to a quarter, or by 0.04 × 10²¹ V/m² where it is small.", "Where the asymmetry is near 1, Vzz's sign and axis say little."]}, "run_times": {"this_property": ["Our DFT code, r²SCAN single point with electric field gradients, 2 runs (10 atoms): 32 s (1,120 k-points) and 73 s (2,340 k-points) on 16 vCPUs (Intel Xeon)."]}}